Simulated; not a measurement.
{"fragment": "Nb(CO)4", "formula": "NbC4O4", "face": "NbSi₂(10-12)", "about": "Part of a network of reactions for the thermal atomic layer deposition of NbSi2 on itself. The slab was cut from the crystal at rev-vdW-DF2's lattice (a = 4.810, c = 6.607 Å), and is 7.6 Å thick, with its lowest 52% of atoms held and Si outermost. In rev-vdW-DF2 it had the lowest surface energy, by only 1 to 3%, of 24 endings of 6 low-index faces that aren't polar, each in its smallest cell, at chemical potentials midway between those of the film's equilibria with its two neighbouring solids. In rev-vdW-DF2's tests of this slab with Cl, CO and an adatom, a finer k-mesh than the energies' moved an energy of adsorption by up to 0.006 eV (0.5%), a wider cell (where the site was the same) by 0.01 eV (1.0%), and more held layers by 0.03 eV (2.5%), where the percentages are of those energies' mean size.", "method": "Plane-wave PAW DFT. rev-vdW-DF2 made the structures and vibrations, from starts that learned potentials proposed, and r²SCAN+rVV10, optB88-vdW and RPBE are single points on those structures. optB88-vdW is close kin to rev-vdW-DF2, so their agreement shows little, and RPBE has no dispersion, so it binds large fragments too weakly. A star marks what is adsorbed. Each fragment is alone in its cell on a clean face, where a film that grows is crowded and rough. Energies are electronic, with no zero-point energy unless they say so. The slab is Nb27Si60, with its lowest 45 atoms held, in a cell of 1.53 nm² by 25 Å, with a dipole correction. Its k-mesh is 2×2 shifted for structures and 3×3 shifted for energies, which are extrapolated from a Gaussian smearing of 0.2 eV. Each energy had a search for lower electronic states. rev-vdW-DF2's also tested for a magnet, and the other methods have spin only where it found one. Free molecules and solids were relaxed in rev-vdW-DF2 too, in cells and meshes of their own, and each method has one cutoff for them and the slab. Atoms count as bonded within 1.22 times the sum of their covalent radii plus 0.1 Å, and hollows of different stacking aren't told apart. Wavenumbers are with the slab held still, so by the reduced mass the stretch of a bond to one of its atoms is too low, by up to about half where that atom is much the lighter.", "search": "The learned potential PET-MAD relaxed 112 starts, which were made by docking it at random sites. It then tried 96 changes to the lowest. Another learned potential relaxed 144 more starts. DFT relaxed 5 of the proposed structures.", "known_errors": ["Against 9 binding energies of H, O and small molecules on Ru, Rh and Ir, derived from measurements, the mean absolute error was 0.33 eV (29% of the mean size) in rev-vdW-DF2, 0.49 (43%) in r²SCAN+rVV10, 0.33 (29%) in optB88-vdW and 0.29 (25%) in RPBE. In rev-vdW-DF2, all of them were too strong. RPBE's error is mostly that of NH₃ and two alkanes, which it binds too weakly or not at all. In rev-vdW-DF2, 7 differences between them of over 0.2 eV (0.61 on average) were 25% off, and 100% had the right sign. So rev-vdW-DF2 missed our pass mark (0.2 eV and 25%, with differences under 50% off and 85% right in sign). Trends between faces are barely tested. No measured case had a halogen, a precursor or a large ligand, or was on Mo or a compound.", "In all 26 whole reactions that were checked against tabulated enthalpies (of metal halides, carbonyls and RuO₄), all four methods put the way from the gaseous precursor to the film too far uphill, by a mean 1.6 to 1.9 eV a molecule (47% to 57% of the mean size). Their spread doesn't show this error, and how it's shared among the steps is unknown.", "A random 75 early fragments were searched again, about three times as hard and from another seed. In rev-vdW-DF2 that found a state over 0.1 eV lower (3% of a mean formation energy) in 6 of them, by at most 0.8 eV. The larger ones among them had had about 50 to 65 starts on PET-MAD, where later ones have 112."], "first_starts_that_became_something_else_on_PET-MAD": {"Nb(CO)3* + CO*": 6, "Nb(OCCO)(CO)2*": 5, "NbC(CO)3* + O*": 1, "NbO(CO)3* + C*": 1, "others": 1}, "formation_energy_eV": {"reaction": "Nb(solid) + 4 CH4(g) + 4 H2O(g) → Nb(CO)4* + 12 H2(g)", "rev-vdW-DF2": 5.64, "r²SCAN+rVV10": 6.65, "optB88-vdW": 5.29, "RPBE": 7.23, "range": "1.94 eV, 31% of their mean size (1.36 eV without RPBE)", "signs": "agree"}, "in_rev-vdW-DF2": {"bonded": "Nb to 2 Nb and 5 Si; C to 2 Nb and 1 Si; O to 2 Nb", "bonds_to_the_slab_Å": {"Nb1–Si(s)": [2.6, 2.88, 2.92, 2.94, 3.17], "Nb1–Nb(s)": [3.1, 3.29], "C4–Si(s)": [1.9], "C4–Nb(s)": [2.18, 2.33], "O5–Nb(s)": [2.25, 2.31]}, "own_bonds_Å": {"Nb1–C2": 2.11, "C2–O3": 1.16, "Nb1–C4": 2.47, "C4–O5": 1.34, "Nb1–C6": 2.09, "C6–O7": 1.16, "Nb1–C8": 2.13, "C8–O9": 1.15}, "bader_charge_e": -1.34, "bader_charges_e": {"Nb1": 1.33, "C2": 0.75, "O3": -1.1, "C4": -0.6, "O5": -1.07, "C6": 0.72, "O7": -1.11, "C8": 0.83, "O9": -1.09}, "work_function_eV": {"clean": 4.98, "with_it": 5.1}, "d_band_centre_of_the_bonded_atoms_when_clean_eV": 0.63, "largest_move_of_a_slab_atom_Å": 1.3, "wavenumbers_cm-1": "45 49 57 72 78 88 102 124 158 281 301 335 346 369 376 397 411 418 434 444 476 485 615 1124 1916 1942 1991", "poses_and_their_eV_above_it_on_the_structures_mesh": [["Nb to 2 Nb and 5 Si; C to 2 Nb and 1 Si; O to 2 Nb", 0.0], ["Nb to 2 Nb and 3 Si; C to 2 Nb and 1 Si; O to 1 Nb", 0.3], ["Nb to 3 Nb and 3 Si; C to 1 Nb", 0.44]], "structure_Å": "Nb1 0.00 0.00 1.02; C2 0.55 1.55 2.34; O3 0.87 2.33 3.13; C4 -2.20 0.97 0.46; O5 -3.44 0.61 0.79; C6 1.42 -1.11 2.10; O7 2.15 -1.72 2.75; C8 -1.29 -0.80 2.52; O9 -1.98 -1.21 3.34; Si(s) 0.05 0.06 -1.58; Nb(s) 0.86 2.64 -0.75; Nb(s) -2.44 -0.88 -0.67; Si(s) 1.84 -1.56 -0.63; Si(s) 2.55 0.87 -0.01; Si(s) -0.67 -2.66 -0.04; Si(s) -1.47 2.72 0.31; Nb(s) -3.73 1.88 -1.05"}, "notes_on_the_results": {"doubts": ["It moves an atom of the slab by 1.3 Å, so it doesn't simply lie on the face as that was cut."]}, "run_times": ["a search for a fragment's poses with the learned potential PET-MAD (96 atoms): 1,259 s on 16 vCPUs (AMD EPYC).", "relaxations with a learned potential, and not DFT (96 atoms): 65 s on one shared H100.", "rev-vdW-DF2 relaxation of a slab, 6 runs (87 to 96 atoms): 33 to 663 s each on 16 vCPUs (AMD EPYC, Intel Xeon).", "rev-vdW-DF2 single point on a slab, with a search for lower electronic states, 3 runs (87 to 96 atoms): 16 to 236 s each on 16 vCPUs (AMD EPYC).", "r²SCAN+rVV10 single point on a slab, with a search for lower electronic states, 2 runs (87 to 96 atoms): 89 to 473 s each on 16 vCPUs (AMD EPYC, Intel Xeon).", "optB88-vdW single point on a slab, with a search for lower electronic states, 2 runs (87 to 96 atoms): 48 to 83 s each on 16 vCPUs (AMD EPYC).", "RPBE single point on a slab, with a search for lower electronic states, 2 runs (87 to 96 atoms): 24 to 39 s each on 16 vCPUs (AMD EPYC).", "rev-vdW-DF2 force constants of an adsorbate by finite differences in the DFT code, 2 runs (96 atoms): 451 to 525 s each on 16 vCPUs (AMD EPYC)."]}